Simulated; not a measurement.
{"property": "energy of a planar fault", "host": "Ir", "host_structure": "fcc", "fault": "coherent twin boundary on (1 1 1)", "condition": "+2% of biaxial strain", "series": ["The coherent twin boundary on (1 1 1) in fcc Ir, by biaxial strain"], "definition": "The energy is the excess over the perfect crystal, for each unit of the fault's area. The strain lies in the fault's plane, and the crystal is free along the normal.", "method": "r²SCAN, with plane waves and PAW, in a periodic cell of 16 atoms with no vacuum, and two boundaries in its 35 Å. The stacking defines the structure, so none was searched for. The atoms and the cell relaxed along the normal, keeping the threefold symmetry. The plane waves faded out smoothly about a cutoff of 570 eV, with Gaussian smearing of 0.2 eV, and energies are taken to zero width. It was relaxed on 22×22×2 k-points, and its energy is on 40×40×3. The DFT code's search for lower electronic states ran on each final structure, on the coarser mesh, and included magnetic ones. PBEsol, RPBE and LDA repeated it as single points on r²SCAN's structures, at 330, 330 and 330 eV. The structures were scaled by 0.996 for PBEsol, 1.011 for RPBE and 0.991 for LDA, which brings the pure host to that functional's own volume. There is no spin–orbit coupling, and no vibration or temperature. Neighbours are listed out to 3.32 Å, or to 1.22 times the nearest one's distance if that is more.", "known_errors": "Against measured intrinsic faults in eight fcc metals, three of them from compilations, the median error was 7% (11 mJ/m²) in r²SCAN, 9% in PBEsol and 21% in RPBE. Other stackings weren't checked, nor any hcp metal but Co. Cells half as long again moved 14 faults' energies by 1.2 mJ/m² (0.5%) on average, and at most by 9 (2.5%). A metal's expansion is an estimate, corrected by the finer mesh's stress and a guessed stiffness, and can differ by 0.05 Å from its relaxed structure's. The effect of strain or of carriers hasn't been checked against measurements.", "fault_energy_mJ_per_m2": {"r2SCAN": 176, "PBEsol": 154, "RPBE": 142, "LDA": 159}, "agreement": "The methods agree on the sign. They span 34, or 22% of their mean size.", "at_the_fault_r2SCAN": {"energy_for_each_cell_of_the_plane_meV": 73.2, "area_of_that_cell_ang2": 6.66, "on_the_coarser_mesh_mJ_per_m2": 172, "expansion_along_the_normal_ang": -0.01, "layers_by_cubic_or_hexagonal_stacking": "cccchccccccchccc", "nearest_inequivalent_atoms": [{"element": "Ir", "height_ang": -4.39, "stacking": "cubic", "neighbours_ang": "3 Ir at 2.711, 3 Ir at 2.722, 6 Ir at 2.773", "bader_charge_e": 0.0}, {"element": "Ir", "height_ang": -2.2, "stacking": "cubic", "neighbours_ang": "3 Ir at 2.711, 3 Ir at 2.722, 6 Ir at 2.773", "bader_charge_e": 0.01}, {"element": "Ir", "height_ang": 0.0, "stacking": "hexagonal", "neighbours_ang": "6 Ir at 2.722, 6 Ir at 2.773", "bader_charge_e": -0.02}]}, "perfect_crystal_r2SCAN": {"space_group": "Fm-3m (225)", "unstrained_cell_to_which_the_indices_refer": {"a_ang": 3.845, "b_ang": 3.845, "c_ang": 3.845, "alpha": 90.0, "beta": 90.0, "gamma": 90.0}, "bulk_modulus_at_fixed_shape_and_sites_GPa": 377, "stress_xx_yy_zz_GPa_tension_positive": [14.8, 14.8, 0.0], "atoms": [{"element": "Ir", "neighbours_ang": "6 Ir at 2.719, 6 Ir at 2.773", "bader_charge_e": 0.0}]}, "structure_r2SCAN": {"space_group": "P6_3/mmc (194)", "cell_ang": [[2.773, 0.0, 0.0], [1.387, 2.402, 0.0], [0.0, 0.0, 35.153]], "atoms_ang": ["Ir 0.000 0.000 0.005", "Ir 2.773 1.601 2.203", "Ir 1.387 0.801 4.404", "Ir 0.000 0.000 6.592", "Ir 2.773 1.601 8.793", "Ir 0.000 0.000 10.994", "Ir 1.387 0.801 13.182", "Ir 2.773 1.601 15.384", "Ir 0.000 0.000 17.581", "Ir 1.387 0.801 19.779", "Ir 2.773 1.601 21.981", "Ir 0.000 0.000 24.168", "Ir 1.387 0.801 26.370", "Ir 0.000 0.000 28.571", "Ir 2.773 1.601 30.758", "Ir 1.387 0.801 32.960"]}, "run_times": ["r²SCAN relaxation of the perfect crystal, in the DFT code (1 atoms): 14 s on 8 vCPUs (AMD EPYC).", "r²SCAN relaxation of a fault, with single points of it and of the perfect crystal, in the DFT code, in which at least one calculation stopped for want of memory (16 atoms): 811 s on 16 vCPUs (AMD EPYC).", "PBEsol search for the perfect crystal's volume, in the DFT code (1 atoms): 5 s on 8 vCPUs (AMD EPYC).", "PBEsol single points on r²SCAN's structures, in the DFT code (16 atoms): 110 s on 16 vCPUs (AMD EPYC).", "RPBE search for the perfect crystal's volume, in the DFT code (1 atoms): 4 s on 8 vCPUs (AMD EPYC).", "RPBE single points on r²SCAN's structures, in the DFT code (16 atoms): 126 s on 16 vCPUs (AMD EPYC).", "LDA search for the perfect crystal's volume, in the DFT code (1 atoms): 4 s on 8 vCPUs (AMD EPYC).", "LDA single points on r²SCAN's structures, in the DFT code (16 atoms): 106 s on 16 vCPUs (AMD EPYC)."]}